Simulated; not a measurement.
{"formula": "KC3O4N3", "space_group": "C2/m", "property": "point defect", "of": {"defect": "O vacancy", "site": ["O", "8j", 0.0534, 0.1553, 0.8117]}, "method": {"name": "DD-RSH-CAM supercell at one k-point, with the atoms held where r²SCAN left them after a search in PBEsol, and corrected for its size", "program": "VASP 6.6.1, with our DFT code for the band gap and the permittivities, and pydefect 0.10.1 for the correction", "known_error": "Seven anion vacancies' levels were 0.2 eV from measured ones on average."}, "notes": ["The remaining notes are on the crystal's structure and ground state.", "The gap in r²SCAN is typically 20 to 30% too narrow, by our tests."], "caution": "Some of these results are doubtful; see the notes after them.", "structure": {"cell": {"a": 11.751, "b": 9.658, "c": 5.267, "beta": 112.05}, "sites": [["K", "4i", 0.1654, 0, 0.3703], ["C", "4g", 0, 0.4262, 0], ["C", "8j", 0.081, 0.3893, 0.8661], ["O", "8j", 0.0534, 0.1553, 0.8117], ["O", "8j", 0.1917, 0.2518, 0.6901], ["N", "4i", 0.3708, 0, 0.2082], ["N", "8j", 0.1105, 0.2586, 0.7871]], "relaxed_in": "r²SCAN", "starting_structure": "a measured one from the Crystallography Open Database"}, "values": {}, "ground_state": {"method": "r²SCAN", "program": "our DFT code", "energy_above_hull_meV_per_atom": 700, "magnetic_order": "none"}, "notes_on_the_results": {"notes": ["Charges from +2 to −2 were calculated, in a supercell of 66 atoms whose images lie 9.7 Å apart. There, at one mean-value k-point, away from Γ, VASP relaxed ten defect structures with PBEsol, and then, with r²SCAN, the best at each charge that the defect held. A relaxation stops, often at its first step in the second functional, once it is predicted to gain under 4 meV more in the first or 8 meV in the second, and that gain is counted. One that runs out of steps may have up to 50 meV left. The size correction (after Kumagai and Oba) uses a static permittivity of 4.1 to 9.9 by axis. Of two sites it is on the one that is lowest at a charge of 0, by 0.16 eV in PBEsol. Its other charges were started only there, and on another site its levels may differ.", "VASP then ran DD-RSH-CAM on three of the defect's structures and on the perfect cell, with the atoms held. Those are the states that were stable in r²SCAN or might become so, and the hybrid hasn't tested any other charge. The valence-band top is the perfect cell's highest level, moved by r²SCAN's step from its k-point to the true top, and the gap of 2.6 eV is DD-RSH-CAM's by our DFT code. DD-RSH-CAM's share of exact exchange falls from 100% at short range to 28% at long range, which is the inverse of the crystal's electronic permittivity, and is half way between at 0.4 Å.", "Its levels in DD-RSH-CAM aren't settled, since not every run finished soundly.", "Counting from the valence-band top, the study from r²SCAN's energies, in HSE06's gap of 1.6 eV, has no level in the gap.", "These further numbers aren't settled. By DD-RSH-CAM's own states, at +1 and 0, (+1/0) lies 0.68 eV above the valence-band top."]}, "run_times": {"this_property": ["Our DFT code, r²SCAN DFPT permittivity and Born charges with their ground state (22 atoms, 90 k-points, further k-points of its own for the field's response): 1.8 min on 16 vCPUs (Intel Xeon).", "Our DFT code, RPA@r²SCAN dielectric matrix at one q-point with its ground state (22 atoms, 2 k-points, 1,156 empty bands, 150 eV screening cutoff): 32 s on 16 vCPUs (Intel Xeon).", "Our DFT code, DD-RSH-CAM single point (22 atoms, 75 k-points): 4.5 min on 16 vCPUs (AMD EPYC).", "Our DFT code, DD-RSH-CAM's screened stand-in single point with band energies (22 atoms, 75 k-points, bands at 4 k-points): 6.0 min on 16 vCPUs (Intel Xeon).", "Our DFT code, r²SCAN single point (22 atoms, 36 k-points): 13 s on 4 vCPUs (Intel Xeon).", "Our DFT code, HSE06 single point with band energies (22 atoms, 75 k-points, bands at 4 k-points): 3.3 min on 16 vCPUs (AMD EPYC).", "Our DFT code, r²SCAN single point with band energies (22 atoms, 75 k-points, bands at 4 k-points): 16 s on 4 vCPUs (Intel Xeon).", "Our DFT code, r²SCAN DFPT Γ-point phonons, permittivity and Born charges with their ground state (22 atoms, 90 k-points, further k-points of its own for the field's response): 1.7 min on 16 vCPUs (AMD EPYC).", "pydefect, finite-size charge corrections, 11 runs: 2 to 3 s each on 4 vCPUs (AMD EPYC), summing to 26 s.", "Its runs, timed or not, include those on the perfect crystal, and the semilocal search for the defect's structures."]}}